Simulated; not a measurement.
{"series": "A film of a wurtzite-type crystal (0001), 16 cation planes thick, at the polar bulk's lattice, between Ti-ended TiN(111) electrodes", "what_changes": "the film", "about": "These values are gathered from the members' own records, and the series may have further members that aren't given here. A pair of members is compared in the methods that have both. The methods disagree on it if two put it in opposite orders, each by more than any stated margin, and it's otherwise too close to tell if one is within that margin. Signs are counted likewise. A percentage is null where the mean size is within the margin. Agreement between methods doesn't show that they're right.", "quantities": [{"quantity": "the electron barrier at the top electrode, with the polarisation pointing towards it, with HSE06's band edges, in eV", "methods_and_checks": ["Each is a shorted, periodic stack at 0 K, relaxed in r²SCAN+rVV10 in VASP from one domain, with interfaces that the learned potential PET-MAD proposed. The other methods are single points on that structure. The electrodes are strained onto the film, by amounts and in cells that can differ between members. An alloy is one ordered arrangement. A stack with an electrode of pure Fe, Co or Ni has collinear spin, and any other has no spin, even if it's magnetic. A barrier is the distance from the Fermi level to the film's band edge, extrapolated to its outermost cations along the straight line of the electrostatic potential at its middle's atoms, whose slope is the field. In a polar (001) fluorite that line is fitted with a tail from each face, which falls to 31% a plane, so its field is the one that the middle would have without the faces' distortions. The values with HSE06's edges are r²SCAN+rVV10's, moved by HSE06's shift of the edge in the film's bulk, so for one bulk their changes are r²SCAN+rVV10's own. These ideal interfaces miss our marks against measured ones, which are rough, oxidised and full of defects. Our 52 barriers with HSE06's edges are a mean of 0.6 eV (28%) off, counting three that we couldn't calculate as wholly wrong, and their changes between electrodes 0.47 eV (94%), with 71% of signs right. In GaN the Fermi level always came out too near the valence band, by up to 1.2 eV. In our own tests, HSE06 in the whole stack differed from its edges alone by a mean of 0.15 eV, and by up to 0.7 (25%). An electrode twice as thick moved two stacks' barriers by up to 0.07 eV (3%), and Quantum ESPRESSO matched VASP's PBEsol barriers to a mean of 0.01 eV (under 1%). Faces of nearly the same energy can have very different barriers, and the search can miss a lower one. Between HfO₂, Hf₀.₅Zr₀.₅O₂ and ZrO₂ on one electrode, beyond the usual shift between those films, 30% of the barriers differed by over 0.25 eV (14% of their mean), and the worst by 2.5 eV, which can reverse the change on switching. So such a difference may come from the face that was found, and not from the film or electrode."], "members": [{"member": "AlN", "note": "Its cell has 8 Å², with an electrode strained by up to 4%. The film is reconstructed at the face that the polarisation points towards, which can move a barrier by several tenths of an eV. It has doubts on spin.", "HSE06's edges on r²SCAN+rVV10's line-up": 2.59}, {"member": "Al₀.₆₇Sc₀.₃₃N", "note": "Its cell has 28 Å², with an electrode strained by up to 6%.", "HSE06's edges on r²SCAN+rVV10's line-up": 2.1}]}, {"quantity": "the electron barrier at the top electrode, with the polarisation pointing towards it, in eV", "methods_and_checks": ["Each is a shorted, periodic stack at 0 K, relaxed in r²SCAN+rVV10 in VASP from one domain, with interfaces that the learned potential PET-MAD proposed. The other methods are single points on that structure. The electrodes are strained onto the film, by amounts and in cells that can differ between members. An alloy is one ordered arrangement. A stack with an electrode of pure Fe, Co or Ni has collinear spin, and any other has no spin, even if it's magnetic. A barrier is the distance from the Fermi level to the film's band edge, extrapolated to its outermost cations along the straight line of the electrostatic potential at its middle's atoms, whose slope is the field. In a polar (001) fluorite that line is fitted with a tail from each face, which falls to 31% a plane, so its field is the one that the middle would have without the faces' distortions. These ideal interfaces miss our marks against measured ones, which are rough, oxidised and full of defects. Our 52 barriers with HSE06's edges are a mean of 0.6 eV (28%) off, counting three that we couldn't calculate as wholly wrong, and their changes between electrodes 0.47 eV (94%), with 71% of signs right. In GaN the Fermi level always came out too near the valence band, by up to 1.2 eV. In our own tests, HSE06 in the whole stack differed from its edges alone by a mean of 0.15 eV, and by up to 0.7 (25%). An electrode twice as thick moved two stacks' barriers by up to 0.07 eV (3%), and Quantum ESPRESSO matched VASP's PBEsol barriers to a mean of 0.01 eV (under 1%). Faces of nearly the same energy can have very different barriers, and the search can miss a lower one. Between HfO₂, Hf₀.₅Zr₀.₅O₂ and ZrO₂ on one electrode, beyond the usual shift between those films, 30% of the barriers differed by over 0.25 eV (14% of their mean), and the worst by 2.5 eV, which can reverse the change on switching. So such a difference may come from the face that was found, and not from the film or electrode."], "members": [{"member": "AlN", "note": "Its cell has 8 Å², with an electrode strained by up to 4%. The film is reconstructed at the face that the polarisation points towards, which can move a barrier by several tenths of an eV. It has doubts on spin.", "r²SCAN+rVV10": 2.49, "PBEsol": 2.09, "LDA": 2.19, "RPBE": 2.18, "TASK": 3.26}, {"member": "Al₀.₆₇Sc₀.₃₃N", "note": "Its cell has 28 Å², with an electrode strained by up to 6%.", "r²SCAN+rVV10": 1.76, "PBEsol": 1.46, "LDA": 1.41, "RPBE": 1.58, "TASK": 2.1}], "agreement": {"margin": 0.05, "all methods": {"on_each_member's_sign": {"agree": 2, "disagree": 0}, "on_each_pair's_order": {"agree": 1, "disagree": 0}}, "PBEsol against r²SCAN+rVV10": {"on_each_member's_sign": {"agree": 2, "disagree": 0}, "on_each_pair's_order": {"agree": 1, "disagree": 0}, "mean_difference": -0.35, "mean_absolute_difference_as_percent_of_the_mean_size": 16.5, "mean_absolute_difference_in_changes_between_members_as_percent_of_their_mean_size": 13.7}, "LDA against r²SCAN+rVV10": {"on_each_member's_sign": {"agree": 2, "disagree": 0}, "on_each_pair's_order": {"agree": 1, "disagree": 0}, "mean_difference": -0.325, "mean_absolute_difference_as_percent_of_the_mean_size": 15.3, "mean_absolute_difference_in_changes_between_members_as_percent_of_their_mean_size": 6.8}, "RPBE against r²SCAN+rVV10": {"on_each_member's_sign": {"agree": 2, "disagree": 0}, "on_each_pair's_order": {"agree": 1, "disagree": 0}, "mean_difference": -0.245, "mean_absolute_difference_as_percent_of_the_mean_size": 11.5, "mean_absolute_difference_in_changes_between_members_as_percent_of_their_mean_size": 17.8}, "TASK against r²SCAN+rVV10": {"on_each_member's_sign": {"agree": 2, "disagree": 0}, "on_each_pair's_order": {"agree": 1, "disagree": 0}, "mean_difference": 0.555, "mean_absolute_difference_as_percent_of_the_mean_size": 26.1, "mean_absolute_difference_in_changes_between_members_as_percent_of_their_mean_size": 58.9}}}, {"quantity": "the electron barrier at the top electrode, with the polarisation pointing away from it, with HSE06's band edges, in eV", "methods_and_checks": ["Each is a shorted, periodic stack at 0 K, relaxed in r²SCAN+rVV10 in VASP from one domain, with interfaces that the learned potential PET-MAD proposed. The other methods are single points on that structure. The electrodes are strained onto the film, by amounts and in cells that can differ between members. An alloy is one ordered arrangement. A stack with an electrode of pure Fe, Co or Ni has collinear spin, and any other has no spin, even if it's magnetic. A barrier is the distance from the Fermi level to the film's band edge, extrapolated to its outermost cations along the straight line of the electrostatic potential at its middle's atoms, whose slope is the field. In a polar (001) fluorite that line is fitted with a tail from each face, which falls to 31% a plane, so its field is the one that the middle would have without the faces' distortions. The values with HSE06's edges are r²SCAN+rVV10's, moved by HSE06's shift of the edge in the film's bulk, so for one bulk their changes are r²SCAN+rVV10's own. These ideal interfaces miss our marks against measured ones, which are rough, oxidised and full of defects. Our 52 barriers with HSE06's edges are a mean of 0.6 eV (28%) off, counting three that we couldn't calculate as wholly wrong, and their changes between electrodes 0.47 eV (94%), with 71% of signs right. In GaN the Fermi level always came out too near the valence band, by up to 1.2 eV. In our own tests, HSE06 in the whole stack differed from its edges alone by a mean of 0.15 eV, and by up to 0.7 (25%). An electrode twice as thick moved two stacks' barriers by up to 0.07 eV (3%), and Quantum ESPRESSO matched VASP's PBEsol barriers to a mean of 0.01 eV (under 1%). Faces of nearly the same energy can have very different barriers, and the search can miss a lower one. Between HfO₂, Hf₀.₅Zr₀.₅O₂ and ZrO₂ on one electrode, beyond the usual shift between those films, 30% of the barriers differed by over 0.25 eV (14% of their mean), and the worst by 2.5 eV, which can reverse the change on switching. So such a difference may come from the face that was found, and not from the film or electrode."], "members": [{"member": "AlN", "note": "Its cell has 8 Å², with an electrode strained by up to 4%. The film is reconstructed at the face that the polarisation points towards, which can move a barrier by several tenths of an eV. It has doubts on spin.", "HSE06's edges on r²SCAN+rVV10's line-up": 2.21}, {"member": "Al₀.₆₇Sc₀.₃₃N", "note": "Its cell has 28 Å², with an electrode strained by up to 6%.", "HSE06's edges on r²SCAN+rVV10's line-up": 0.98}]}, {"quantity": "the electron barrier at the top electrode, with the polarisation pointing away from it, in eV", "methods_and_checks": ["Each is a shorted, periodic stack at 0 K, relaxed in r²SCAN+rVV10 in VASP from one domain, with interfaces that the learned potential PET-MAD proposed. The other methods are single points on that structure. The electrodes are strained onto the film, by amounts and in cells that can differ between members. An alloy is one ordered arrangement. A stack with an electrode of pure Fe, Co or Ni has collinear spin, and any other has no spin, even if it's magnetic. A barrier is the distance from the Fermi level to the film's band edge, extrapolated to its outermost cations along the straight line of the electrostatic potential at its middle's atoms, whose slope is the field. In a polar (001) fluorite that line is fitted with a tail from each face, which falls to 31% a plane, so its field is the one that the middle would have without the faces' distortions. These ideal interfaces miss our marks against measured ones, which are rough, oxidised and full of defects. Our 52 barriers with HSE06's edges are a mean of 0.6 eV (28%) off, counting three that we couldn't calculate as wholly wrong, and their changes between electrodes 0.47 eV (94%), with 71% of signs right. In GaN the Fermi level always came out too near the valence band, by up to 1.2 eV. In our own tests, HSE06 in the whole stack differed from its edges alone by a mean of 0.15 eV, and by up to 0.7 (25%). An electrode twice as thick moved two stacks' barriers by up to 0.07 eV (3%), and Quantum ESPRESSO matched VASP's PBEsol barriers to a mean of 0.01 eV (under 1%). Faces of nearly the same energy can have very different barriers, and the search can miss a lower one. Between HfO₂, Hf₀.₅Zr₀.₅O₂ and ZrO₂ on one electrode, beyond the usual shift between those films, 30% of the barriers differed by over 0.25 eV (14% of their mean), and the worst by 2.5 eV, which can reverse the change on switching. So such a difference may come from the face that was found, and not from the film or electrode."], "members": [{"member": "AlN", "note": "Its cell has 8 Å², with an electrode strained by up to 4%. The film is reconstructed at the face that the polarisation points towards, which can move a barrier by several tenths of an eV. It has doubts on spin.", "r²SCAN+rVV10": 2.12, "PBEsol": 1.82, "LDA": 1.93, "RPBE": 1.85, "TASK": 2.72}, {"member": "Al₀.₆₇Sc₀.₃₃N", "note": "Its cell has 28 Å², with an electrode strained by up to 6%.", "r²SCAN+rVV10": 0.64, "PBEsol": 0.48, "LDA": 0.46, "RPBE": 0.56, "TASK": 0.88}], "agreement": {"margin": 0.05, "all methods": {"on_each_member's_sign": {"agree": 2, "disagree": 0}, "on_each_pair's_order": {"agree": 1, "disagree": 0}}, "PBEsol against r²SCAN+rVV10": {"on_each_member's_sign": {"agree": 2, "disagree": 0}, "on_each_pair's_order": {"agree": 1, "disagree": 0}, "mean_difference": -0.23, "mean_absolute_difference_as_percent_of_the_mean_size": 16.7, "mean_absolute_difference_in_changes_between_members_as_percent_of_their_mean_size": 9.5}, "LDA against r²SCAN+rVV10": {"on_each_member's_sign": {"agree": 2, "disagree": 0}, "on_each_pair's_order": {"agree": 1, "disagree": 0}, "mean_difference": -0.185, "mean_absolute_difference_as_percent_of_the_mean_size": 13.4, "mean_absolute_difference_in_changes_between_members_as_percent_of_their_mean_size": 0.7}, "RPBE against r²SCAN+rVV10": {"on_each_member's_sign": {"agree": 2, "disagree": 0}, "on_each_pair's_order": {"agree": 1, "disagree": 0}, "mean_difference": -0.175, "mean_absolute_difference_as_percent_of_the_mean_size": 12.7, "mean_absolute_difference_in_changes_between_members_as_percent_of_their_mean_size": 12.8}, "TASK against r²SCAN+rVV10": {"on_each_member's_sign": {"agree": 2, "disagree": 0}, "on_each_pair's_order": {"agree": 1, "disagree": 0}, "mean_difference": 0.42, "mean_absolute_difference_as_percent_of_the_mean_size": 30.4, "mean_absolute_difference_in_changes_between_members_as_percent_of_their_mean_size": 24.3}}}, {"quantity": "the upward polarisation in the film's middle, as a share of the bulk's at the same strain, after relaxing from the upward state", "methods_and_checks": ["Each is a shorted, periodic stack at 0 K, relaxed in r²SCAN+rVV10 in VASP from one domain, with interfaces that the learned potential PET-MAD proposed. The other methods are single points on that structure. The electrodes are strained onto the film, by amounts and in cells that can differ between members. An alloy is one ordered arrangement. A stack with an electrode of pure Fe, Co or Ni has collinear spin, and any other has no spin, even if it's magnetic. The barriers' changes on switching also miss our mark. Eight are a mean of 0.7 eV (130%) from measured ones, which is worse than guessing no change. SrRuO₃'s screening length on BaTiO₃ is 2.1 and 3.4 times two measured ones. An electrode twice as thick moved two stacks' changes by 0.05 eV (14 and 10%). Faces of nearly the same energy can have very different barriers, and the search can miss a lower one. Between HfO₂, Hf₀.₅Zr₀.₅O₂ and ZrO₂ on one electrode, beyond the usual shift between those films, 30% of the barriers differed by over 0.25 eV (14% of their mean), and the worst by 2.5 eV, which can reverse the change on switching. So such a difference may come from the face that was found, and not from the film or electrode."], "members": [{"member": "AlN", "note": "Its cell has 8 Å², with an electrode strained by up to 4%. The film is reconstructed at the face that the polarisation points towards, which can move a barrier by several tenths of an eV. It has doubts on spin.", "r²SCAN+rVV10": 1.0}, {"member": "Al₀.₆₇Sc₀.₃₃N", "note": "Its cell has 28 Å², with an electrode strained by up to 6%.", "r²SCAN+rVV10": 1.03}]}, {"quantity": "the top electrode's electron barrier with the polarisation pointing away from it, less that with it pointing towards it, in eV", "methods_and_checks": ["Each is a shorted, periodic stack at 0 K, relaxed in r²SCAN+rVV10 in VASP from one domain, with interfaces that the learned potential PET-MAD proposed. The other methods are single points on that structure. The electrodes are strained onto the film, by amounts and in cells that can differ between members. An alloy is one ordered arrangement. A stack with an electrode of pure Fe, Co or Ni has collinear spin, and any other has no spin, even if it's magnetic. A barrier is the distance from the Fermi level to the film's band edge, extrapolated to its outermost cations along the straight line of the electrostatic potential at its middle's atoms, whose slope is the field. In a polar (001) fluorite that line is fitted with a tail from each face, which falls to 31% a plane, so its field is the one that the middle would have without the faces' distortions. A cubic electrode on a perovskite starts from one registry in both polarities, and otherwise each polarity has its own lowest interfaces. A change in their bonding can outweigh the imperfect screening, and reverse the sign. The barriers' changes on switching also miss our mark. Eight are a mean of 0.7 eV (130%) from measured ones, which is worse than guessing no change. SrRuO₃'s screening length on BaTiO₃ is 2.1 and 3.4 times two measured ones. An electrode twice as thick moved two stacks' changes by 0.05 eV (14 and 10%). Faces of nearly the same energy can have very different barriers, and the search can miss a lower one. Between HfO₂, Hf₀.₅Zr₀.₅O₂ and ZrO₂ on one electrode, beyond the usual shift between those films, 30% of the barriers differed by over 0.25 eV (14% of their mean), and the worst by 2.5 eV, which can reverse the change on switching. So such a difference may come from the face that was found, and not from the film or electrode."], "members": [{"member": "AlN", "note": "Its cell has 8 Å², with an electrode strained by up to 4%. The film is reconstructed at the face that the polarisation points towards, which can move a barrier by several tenths of an eV. It has doubts on spin.", "r²SCAN+rVV10": -0.38, "PBEsol": -0.28, "LDA": -0.26, "RPBE": -0.33, "TASK": -0.54}, {"member": "Al₀.₆₇Sc₀.₃₃N", "note": "Its cell has 28 Å², with an electrode strained by up to 6%.", "r²SCAN+rVV10": -1.12, "PBEsol": -0.98, "LDA": -0.95, "RPBE": -1.02, "TASK": -1.22}], "agreement": {"margin": 0.05, "all methods": {"on_each_member's_sign": {"agree": 2, "disagree": 0}, "on_each_pair's_order": {"agree": 1, "disagree": 0}}, "PBEsol against r²SCAN+rVV10": {"on_each_member's_sign": {"agree": 2, "disagree": 0}, "on_each_pair's_order": {"agree": 1, "disagree": 0}, "mean_difference": 0.12, "mean_absolute_difference_as_percent_of_the_mean_size": 16.0, "mean_absolute_difference_in_changes_between_members_as_percent_of_their_mean_size": 5.4}, "LDA against r²SCAN+rVV10": {"on_each_member's_sign": {"agree": 2, "disagree": 0}, "on_each_pair's_order": {"agree": 1, "disagree": 0}, "mean_difference": 0.145, "mean_absolute_difference_as_percent_of_the_mean_size": 19.3, "mean_absolute_difference_in_changes_between_members_as_percent_of_their_mean_size": 6.8}, "RPBE against r²SCAN+rVV10": {"on_each_member's_sign": {"agree": 2, "disagree": 0}, "on_each_pair's_order": {"agree": 1, "disagree": 0}, "mean_difference": 0.075, "mean_absolute_difference_as_percent_of_the_mean_size": 10.0, "mean_absolute_difference_in_changes_between_members_as_percent_of_their_mean_size": 6.8}, "TASK against r²SCAN+rVV10": {"on_each_member's_sign": {"agree": 2, "disagree": 0}, "on_each_pair's_order": {"agree": 1, "disagree": 0}, "mean_difference": -0.13, "mean_absolute_difference_as_percent_of_the_mean_size": 17.3, "mean_absolute_difference_in_changes_between_members_as_percent_of_their_mean_size": 8.1}}}, {"quantity": "the top electrode's effective screening length, in Å", "methods_and_checks": ["Each is a shorted, periodic stack at 0 K, relaxed in r²SCAN+rVV10 in VASP from one domain, with interfaces that the learned potential PET-MAD proposed. The other methods are single points on that structure. The electrodes are strained onto the film, by amounts and in cells that can differ between members. An alloy is one ordered arrangement. A stack with an electrode of pure Fe, Co or Ni has collinear spin, and any other has no spin, even if it's magnetic. A barrier is the distance from the Fermi level to the film's band edge, extrapolated to its outermost cations along the straight line of the electrostatic potential at its middle's atoms, whose slope is the field. In a polar (001) fluorite that line is fitted with a tail from each face, which falls to 31% a plane, so its field is the one that the middle would have without the faces' distortions. The effective screening length is ε₀ times the barrier's change on switching, over the displacement field's. A cubic electrode on a perovskite starts from one registry in both polarities, and otherwise each polarity has its own lowest interfaces. A change in their bonding can outweigh the imperfect screening, and reverse the sign. The barriers' changes on switching also miss our mark. Eight are a mean of 0.7 eV (130%) from measured ones, which is worse than guessing no change. SrRuO₃'s screening length on BaTiO₃ is 2.1 and 3.4 times two measured ones. An electrode twice as thick moved two stacks' changes by 0.05 eV (14 and 10%). Faces of nearly the same energy can have very different barriers, and the search can miss a lower one. Between HfO₂, Hf₀.₅Zr₀.₅O₂ and ZrO₂ on one electrode, beyond the usual shift between those films, 30% of the barriers differed by over 0.25 eV (14% of their mean), and the worst by 2.5 eV, which can reverse the change on switching. So such a difference may come from the face that was found, and not from the film or electrode."], "members": [{"member": "AlN", "note": "Its cell has 8 Å², with an electrode strained by up to 4%. The film is reconstructed at the face that the polarisation points towards, which can move a barrier by several tenths of an eV. It has doubts on spin.", "r²SCAN+rVV10": -0.012}, {"member": "Al₀.₆₇Sc₀.₃₃N", "note": "Its cell has 28 Å², with an electrode strained by up to 6%.", "r²SCAN+rVV10": -0.044}]}, {"quantity": "the field along the polarisation, in MV/cm", "methods_and_checks": ["Each is a shorted, periodic stack at 0 K, relaxed in r²SCAN+rVV10 in VASP from one domain, with interfaces that the learned potential PET-MAD proposed. The other methods are single points on that structure. The electrodes are strained onto the film, by amounts and in cells that can differ between members. An alloy is one ordered arrangement. A stack with an electrode of pure Fe, Co or Ni has collinear spin, and any other has no spin, even if it's magnetic. A barrier is the distance from the Fermi level to the film's band edge, extrapolated to its outermost cations along the straight line of the electrostatic potential at its middle's atoms, whose slope is the field. In a polar (001) fluorite that line is fitted with a tail from each face, which falls to 31% a plane, so its field is the one that the middle would have without the faces' distortions. A cubic electrode on a perovskite starts from one registry in both polarities, and otherwise each polarity has its own lowest interfaces. A change in their bonding can outweigh the imperfect screening, and reverse the sign. The barriers' changes on switching also miss our mark. Eight are a mean of 0.7 eV (130%) from measured ones, which is worse than guessing no change. SrRuO₃'s screening length on BaTiO₃ is 2.1 and 3.4 times two measured ones. An electrode twice as thick moved two stacks' changes by 0.05 eV (14 and 10%). Faces of nearly the same energy can have very different barriers, and the search can miss a lower one. Between HfO₂, Hf₀.₅Zr₀.₅O₂ and ZrO₂ on one electrode, beyond the usual shift between those films, 30% of the barriers differed by over 0.25 eV (14% of their mean), and the worst by 2.5 eV, which can reverse the change on switching. So such a difference may come from the face that was found, and not from the film or electrode."], "members": [{"member": "AlN", "note": "Its cell has 8 Å², with an electrode strained by up to 4%. The film is reconstructed at the face that the polarisation points towards, which can move a barrier by several tenths of an eV. It has doubts on spin.", "r²SCAN+rVV10": 1.01, "PBEsol": 0.74, "LDA": 0.69, "RPBE": 0.88, "TASK": 1.44}, {"member": "Al₀.₆₇Sc₀.₃₃N", "note": "Its cell has 28 Å², with an electrode strained by up to 6%.", "r²SCAN+rVV10": 2.99, "PBEsol": 2.63, "LDA": 2.55, "RPBE": 2.74, "TASK": 3.27}], "agreement": {"margin": 0.3, "all methods": {"on_each_member's_sign": {"agree": 2, "disagree": 0}, "on_each_pair's_order": {"agree": 1, "disagree": 0}}, "PBEsol against r²SCAN+rVV10": {"on_each_member's_sign": {"agree": 2, "disagree": 0}, "on_each_pair's_order": {"agree": 1, "disagree": 0}, "mean_difference": -0.315, "mean_absolute_difference_as_percent_of_the_mean_size": 15.8, "mean_absolute_difference_in_changes_between_members_as_percent_of_their_mean_size": 4.5}, "LDA against r²SCAN+rVV10": {"on_each_member's_sign": {"agree": 2, "disagree": 0}, "on_each_pair's_order": {"agree": 1, "disagree": 0}, "mean_difference": -0.38, "mean_absolute_difference_as_percent_of_the_mean_size": 19.0, "mean_absolute_difference_in_changes_between_members_as_percent_of_their_mean_size": 6.1}, "RPBE against r²SCAN+rVV10": {"on_each_member's_sign": {"agree": 2, "disagree": 0}, "on_each_pair's_order": {"agree": 1, "disagree": 0}, "mean_difference": -0.19, "mean_absolute_difference_as_percent_of_the_mean_size": 9.5, "mean_absolute_difference_in_changes_between_members_as_percent_of_their_mean_size": 6.1}, "TASK against r²SCAN+rVV10": {"on_each_member's_sign": {"agree": 2, "disagree": 0}, "on_each_pair's_order": {"agree": 1, "disagree": 0}, "mean_difference": 0.355, "mean_absolute_difference_as_percent_of_the_mean_size": 17.7, "mean_absolute_difference_in_changes_between_members_as_percent_of_their_mean_size": 7.6}}}]}